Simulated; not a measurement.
{"formula": "NaCu4Sb2", "space_group": "R-3m", "property": "surface energy and work function", "of": {"face": "(0 0 0 1)", "termination": "half a plane of Na, with Sb at 2.17 Å beneath it as cut"}, "method": {"name": "r²SCAN on a slab", "program": "dft"}, "notes": ["The cut leaves half of one plane on each side, and a face that ends in a whole plane can have very different values.", "The cut breaks 19.3 Na–Sb (3.27 Å) and 6.4 Na–Cu (3.64 Å) bonds per nm², for the two new faces together.", "The slab is bare and stoichiometric. A learned potential (PET-OMat) chose its cut and starting positions, from which r²SCAN relaxed it.", "The values leave out spin–orbit coupling."], "caution": "Some of these results are doubtful; see the notes after them.", "values": {"surface_energy_J_per_m2": null, "work_function_eV": null}, "structure": {"cell": {"a": 4.239, "c": 25.432}, "sites": [["Na", "3a", 0, 0, 0], ["Cu", "6c", 0, 0, 0.1431], ["Cu", "6c", 0, 0, 0.4505], ["Sb", "6c", 0, 0, 0.2481]], "relaxed_in": "r²SCAN", "starting_structure": "a calculated one from the Materials Project", "slab": {"atoms": 28, "thickness_A": 17.0, "surface_cell": {"a": 4.24, "b": 7.34, "gamma": 90.0}}}, "ground_state": {"method": "r²SCAN", "program": "dft", "energy_above_hull_meV_per_atom": 10, "magnetic_order": "none"}, "notes_on_the_results": {"notes": ["More than 3.5 Å below the face, neighbouring atoms move 0.5 Å against each other as the slab relaxes, so it may no longer be a piece of this crystal. So its figures are unreliable, and none is given as a value."], "on_the_method": {"known_error": "None applies, since it gives no value."}}, "run_times": {"this_property": ["The learned potential PET-OMat, first guess at the structure, which DFT may not use (7 atoms): 10 s on 4 vCPUs (AMD EPYC).", "The learned potential PET-OMat, screening and relaxations of candidate slabs, 3 runs (at most 112 atoms): from 79 s (1 face) to 4.6 min (14 faces) on 16 vCPUs, summing to 7.7 min.", "r²SCAN relaxation in a fixed cell, 4 runs (cell with vacuum): from 45 s (28 atoms, 45 k-points, 5 steps) to 1.7 min (56 atoms, 25 k-points, 5 steps) on 16 vCPUs (AMD EPYC), summing to 4.5 min.", "r²SCAN single point, 6 runs: from 47 s (28 atoms, 104 k-points, cell with vacuum) to 2.0 min (56 atoms, 49 k-points, cell with vacuum) on 16 vCPUs, summing to 7.3 min.", "r²SCAN single point, 2 runs (7 atoms): 1.8 min (1,729 k-points) and 1.9 min (1,638 k-points) on 4 vCPUs (AMD EPYC).", "Together these used 5.5 vCPU-hours.", "These runs were for 4 cuts of its faces together."]}}